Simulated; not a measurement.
{"formula": "VOSe", "space_group": "P3m1", "property": "magnetic ordering temperature, exchange couplings and magnons", "method": {"name": "r²SCAN linear response, with a classical Monte Carlo", "program": "The DFT code and UppASD 6.0.2"}, "notes": ["The spins are turned slightly, with all the electrons free to relax, and the energy is mapped on E = −Σ J e·e over pairs of unit vectors, so a positive J favours parallel spins.", "The Curie–Weiss temperature is much rougher than an ordering temperature, and can have the wrong sign where couplings compete.", "A coupling's neighbours are the number of such pairs that an atom of its first site has, on average.", "The remaining notes are on the crystal's structure and ground state.", "Without a U, r²SCAN+rVV10 can turn an insulating oxide or halide with moments into a metal.", "r²SCAN+rVV10 can give a metal moments that are too large, or that the real one lacks, and can choose the wrong order."], "caution": "Some of these results are doubtful; see the notes after them.", "values": {"curie_temperature_K": 389, "mean_field_temperature_K": 531, "curie_weiss_temperature_K": 531, "model_keeps_the_order": true, "magnon_bandwidth_meV": 314, "mean_spins_with_what_they_induce_μB": {"V": 1.19}, "chief_couplings": [{"pair": "V–V", "distance_Å": 3.14, "neighbours": 6, "J_meV": 15.9}, {"pair": "V–V", "distance_Å": 5.44, "neighbours": 6, "J_meV": 2.7}, {"pair": "V–V", "distance_Å": 6.28, "neighbours": 6, "J_meV": 0.9}, {"pair": "V–V", "distance_Å": 8.31, "neighbours": 12, "J_meV": 1.4}, {"pair": "V–V", "distance_Å": 9.42, "neighbours": 6, "J_meV": 1.1}, {"pair": "V–V", "distance_Å": 10.89, "neighbours": 6, "J_meV": -0.6}, {"pair": "V–V", "distance_Å": 10.89, "neighbours": 12, "J_meV": 0.0}]}, "structure": {"cell": {"a": 3.14, "c": 5.467}, "sites": [["V", "1a", 0, 0, 0], ["O", "1b", "1/3", "2/3", 0.1269], ["Se", "1c", "2/3", "1/3", 0.6755]], "relaxed_in": "r²SCAN+rVV10", "starting_structure": "a calculated one from the Alexandria database"}, "ground_state": {"method": "r²SCAN+rVV10", "program": "dft", "energy_above_hull_meV_per_atom": 184, "magnetic_order": "ferromagnetic"}, "notes_on_the_results": {"notes": ["An oxide or a halide without a gap is often a false metal, whose couplings can be far from the real crystal's.", "In this calculation it is a metal. The moment on Se (0.21 μB) counts as induced, and not as a spin. Induced moments are by Hirshfeld's partitioning.", "All of one atom's couplings add up to: V +137 meV. The model fades them out between 12 and 24 Å, and each sum is of the faded ones, though the chief couplings are given whole.", "In the model this order is stable against every small turn, so no spiral, canting or other order lies lower.", "Moments this small change their size as they turn, which the model leaves out, so the temperatures may be wrong by a factor of two or more.", "The magnons are from linear spin-wave theory without anisotropy, and the stiffness D of ħω = Dq² is 411 meV Å², the geometric mean of three principal values that run from 88 to 890. That is an exchange stiffness A of 4.2 pJ/m. But the long waves depend too much on distant couplings for that to be given as a value. The higher magnons would be broadened by the electrons' spin flips. The model holds these small moments at a fixed size, so its magnons may be far off.", "The response is on a k-mesh of 2,187 points, with a smearing of 0.1 eV.", "A metal's distant couplings converge slowly. In our test on 142 metals of up to 16 atoms, by the force theorem, a k-mesh 1.5 times as fine, with the couplings faded out by 36 Å, changed the mean-field temperature by a median 1%. It changed those stiffnesses and magnon speeds that we would give as values by a median 3%, and one in ten by over 14%, and it reversed the order's stability against small turns in 9 of the metals."]}, "run_times": {"this_property": ["r²SCAN single point (3 atoms, 375 k-points, spin-polarised, light settings): 7 s on 4 vCPUs (AMD EPYC).", "r²SCAN single point with exchange couplings (3 atoms, 2,187 k-points, spin-polarised): 3.5 min on 4 vCPUs (Intel Xeon).", "UppASD, classical Heisenberg Monte Carlo temperature scan with the model's ground state and spin waves (1 spin and 625 couplings per cell, supercells of some thousands of spins): 8.0 min on 2 vCPUs (AMD EPYC).", "Together these used 30 vCPU-minutes."]}}